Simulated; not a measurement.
{"material": "Pnma LaScO₃(100) on P-6m2 WC(10-10)", "what": "A dielectric film's permittivity, and the inverse capacitance of its ideal interface, calculated in r²SCAN+rVV10", "check_against_measurements": "The interface capacitance from this method failed its check against measurements, so it is only an ideal, abrupt interface's and shouldn't be taken for a real device's. On six measured capacitors it did worse than guessing, being about 60 m²/F too low for two of amorphous Al₂O₃, for which sapphire stood in, and from 7 too low to 9 too high for the others. The permittivities were far better than guessing, but also missed the bars that were set beforehand: the static one through a few crystals with soft modes, and the electronic one narrowly.", "cell": {"method": "Both lattices are from r²SCAN+rVV10 in VASP, and the electrode is strained to fit the film. This is the pair's smallest fit, whose faces needn't be those that would grow. The learned potential PET-MAD, with D3's dispersion, relaxed 32 placings and chose the endings and how the two lie. r²SCAN+rVV10 in our DFT code then relaxed the stack to 0.01 eV/Å, within any symmetry that it nearly had, and with the electrode's last 3 Å held where that potential left it. The DFT runs have no spin. It wasn't searched for unstable modes, and nothing tests whether the two would react.", "film": {"bulk_lattice_lengths_A": [5.786, 8.083, 5.672], "atoms": 90, "thickness_between_outer_atoms_A": 24.9, "plane_at_the_interface_before_relaxing": "2 O"}, "electrode": {"bulk_lattice_lengths_A": [2.905, 2.905, 2.833], "atoms": 48, "thickness_between_outer_atoms_A": 8.5, "plane_at_the_interface_before_relaxing": "6 C", "strain_in_the_plane": "−2.4% and −4.9%"}, "shortest_distance_across": "1.42 Å, from the electrode's C to the film's O"}, "definitions": "The permittivity is along the film's normal. For a film of thickness t, 1/C per area is t/(ε ε₀) plus this one interface's inverse capacitance, and a capacitor's other interface adds its own. t counts from where the film would begin if all its atoms had the density of its middle, and each Å by which that plane is moved into the film adds 11.29/ε m²/F. A negative value only means that the film acts thinner than t. The added oxide thickness is the same quantity in Å of SiO₂. The electrode's imperfect screening is included. A small part of that, the Fermi level's rise within its bands, was worked out from its levels outside the program. Here t counts from 0.91 Å above the electrode's highest atom. Our DFT code's own output counts t from the input's dielectric_boundary, midway between the two sides, and lacks that small part, so it prints another value.", "with_relaxed_ions": {"method": "r²SCAN+rVV10, on 5×3 k-points with 0.15 eV of Gaussian smearing. A charged sheet over the film draws in 3×10¹² electrons per cm², and the values come from a straight line through the potential's change in the film. The ions relax in its field, at 0 K, with the film free along its normal and in shear but clamped in its plane. Constant forces cancel those that the first relaxation left.", "program": "Our DFT code (PAW, 500 eV)", "known_error": "The permittivity was a median of 4% from measurements at room temperature, on 39 crystals, but four of the five measured above 30 came out 18 to 110% too high. The inverse capacitance failed its check, and in trials on about 40 stacks a thicker film, a tighter relaxation or an electrode's finer k-mesh moved it by up to 0.8 m²/F, but for one that then fell into another structure.", "warnings": ["Some of these results are doubtful; see the notes after them."], "errors_from_the_lines_bend_and_any_leak_alone": {"permittivity": 0.8, "inverse_capacitance_m2_per_F": 0.1}, "static_permittivity": 28.0, "inverse_interface_capacitance_m2_per_F": 0.8, "added_oxide_thickness_A": 0.3, "notes_on_the_results": {"warnings": ["The gate stack's results may be inaccurate because the permittivity varies by 2.8% near the middle of the film. Use a thicker film of one material."]}}, "with_frozen_ions": {"method": "r²SCAN+rVV10, on 5×3 k-points with 0.15 eV of Gaussian smearing. A charged sheet over the film draws in 3×10¹² electrons per cm², and the values come from a straight line through the potential's change in the film. The ions are frozen.", "program": "Our DFT code (PAW, 500 eV)", "known_error": "The permittivity was 5% too high on average, against 36 measured crystals. This inverse capacitance wasn't compared with measurements. A k-mesh twice as fine moved it by up to 0.3 m²/F on ten electrodes. VASP repeated it within 0.5 on five of the six stacks that had a value in both codes.", "errors_from_the_lines_bend_and_any_leak_alone": {"permittivity": 0.002, "inverse_capacitance_m2_per_F": 0.01}, "electronic_permittivity": 4.65, "inverse_interface_capacitance_m2_per_F": 0.4, "added_oxide_thickness_A": 0.2}, "bulk_crystal": {"method": "The dielectric response of the film's bulk crystal in r²SCAN+rVV10, along the film's normal, at 0 K and in a fixed cell", "program": "our DFT code", "known_error": "Against measurements, the electronic value was 5% too high on average (41 crystals). The static one was a median of 5% off (43), but up to 60% too high where a mode is soft, and over three times too high in rutile.", "pressure_at_this_lattice_GPa": -0.8, "static_permittivity": 28.2, "electronic_permittivity": 4.65}, "structure": {"about": "As relaxed above. The first 90 atoms are the film's.", "cell_in_the_plane_A": [[5.672, 0.0], [0.0, 8.083]], "symbols": "O O La O Sc Sc O La O O O O La O Sc Sc O La O O O O La O Sc Sc O La O O O O La O Sc Sc O La O O O O La O Sc Sc O La O O O O La O Sc Sc O La O O O O La O Sc Sc O La O O O O La O Sc Sc O La O O O O La O Sc Sc O La O O W C W C W C W C W C W C W C W C W C W C W C W C W C W C W C W C W C W C W C W C W C W C W C W C", "positions_A": "3.60 3.92 40.79; 3.60 0.12 40.79; 2.82 6.06 40.07; 0.37 2.02 40.16; 5.38 0.10 39.87; 5.38 3.95 39.87; 5.17 6.06 39.80; 2.68 2.02 39.76; 1.50 4.42 38.77; 1.50 7.70 38.77; 4.43 3.64 38.15; 4.43 0.40 38.15; -0.03 6.06 37.32; 2.16 2.02 37.22; 2.69 0.01 37.06; 2.69 4.03 37.06; 3.24 6.06 36.98; 5.50 2.02 36.74; 1.04 4.46 35.85; 1.04 7.66 35.85; 3.86 3.64 35.33; 3.86 0.40 35.33; 2.65 6.06 34.43; 0.42 2.02 34.32; -0.13 -0.01 34.15; -0.13 4.05 34.15; 4.98 6.06 33.97; 2.77 2.02 33.91; 1.55 4.47 32.98; 1.55 7.65 32.98; 4.39 3.62 32.44; 4.39 0.42 32.44; -0.07 6.06 31.51; 2.16 2.02 31.46; 2.71 0.00 31.27; 2.71 4.04 31.27; 3.26 6.06 31.08; 5.49 2.02 31.02; 1.03 4.46 30.09; 1.03 7.67 30.09; 3.87 3.62 29.56; 3.87 0.42 29.56; 2.65 6.06 28.63; 0.43 2.02 28.56; -0.13 0.00 28.38; -0.13 4.04 28.38; 5.00 6.06 28.21; 2.77 2.02 28.13; 1.55 4.46 27.21; 1.55 7.67 27.21; 4.38 3.62 26.68; 4.38 0.42 26.68; -0.07 6.06 25.75; 2.16 2.02 25.66; 2.71 0.00 25.50; 2.71 4.05 25.50; 3.26 6.06 25.32; 5.49 2.02 25.25; 1.03 4.46 24.32; 1.03 7.66 24.32; 3.87 3.63 23.79; 3.87 0.41 23.79; 2.65 6.06 22.85; 0.42 2.02 22.79; -0.13 -0.01 22.61; -0.13 4.05 22.61; 5.00 6.06 22.42; 2.76 2.02 22.40; 1.56 4.43 21.45; 1.56 7.69 21.45; 4.40 3.63 20.91; 4.40 0.41 20.91; -0.08 6.06 19.87; 2.21 2.02 19.89; 2.71 0.01 19.78; 2.71 4.03 19.78; 3.20 6.06 19.65; 5.51 2.02 19.52; 1.05 4.34 18.56; 1.05 7.78 18.56; 3.83 3.70 17.99; 3.83 0.34 17.99; 2.76 6.06 17.24; 0.27 2.02 17.17; 5.50 8.02 16.86; 5.50 4.11 16.86; 5.09 6.06 17.27; 2.56 2.02 16.85; 1.69 4.40 15.87; 1.69 7.73 15.87; 4.63 3.37 6.00; 3.21 4.71 6.80; 3.21 3.37 8.50; 4.63 4.72 9.37; 4.63 3.37 11.06; 3.21 4.72 11.95; 3.23 3.36 13.60; 4.64 4.70 14.47; 1.79 3.37 6.00; 0.37 4.71 6.80; 0.38 3.37 8.50; 1.80 4.72 9.37; 1.79 3.37 11.06; 0.38 4.72 11.95; 0.36 3.35 13.61; 1.80 4.69 14.48; 4.63 6.06 6.00; 3.21 7.41 6.80; 3.21 6.06 8.50; 4.63 7.40 9.37; 4.63 6.06 11.08; 3.21 7.41 11.95; 3.24 6.06 13.66; 4.64 7.43 14.47; 1.79 6.06 6.00; 0.37 7.41 6.80; 0.38 6.06 8.50; 1.80 7.41 9.37; 1.80 6.06 11.08; 0.38 7.41 11.95; 0.35 6.06 13.65; 1.80 7.44 14.48; 4.63 0.67 6.00; 3.21 2.02 6.80; 3.21 0.67 8.50; 4.63 2.02 9.37; 4.63 0.67 11.06; 3.21 2.02 11.91; 3.23 0.68 13.60; 4.61 2.02 14.39; 1.79 0.67 6.00; 0.37 2.02 6.80; 0.38 0.67 8.50; 1.80 2.02 9.37; 1.79 0.67 11.06; 0.38 2.02 11.92; 0.36 0.69 13.61; 1.80 2.02 14.31"}, "run_times": ["structure search with the learned potential PET-MAD and D3 (138 atoms): 234 s on 16 vCPUs (AMD EPYC).", "r²SCAN+rVV10 relaxation of the stack in our DFT code (138 atoms): 698 s on 16 vCPUs (AMD EPYC).", "r²SCAN+rVV10 gating of the stack with frozen ions in our DFT code (138 atoms): 685 s on 16 vCPUs (AMD EPYC).", "r²SCAN+rVV10 gating of the stack with relaxed ions in our DFT code (138 atoms): 1,869 s on 32 vCPUs (AMD EPYC).", "r²SCAN+rVV10 dielectric response of the bulk crystal in our DFT code (20 atoms): 153 s on 16 vCPUs (AMD EPYC)."]}